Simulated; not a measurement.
{"film": "amorphous In–Ga oxide (In:Ga = 1:2)", "defect": "an oxygen vacancy", "method": "Plane-wave PAW DFT in VASP 6.6.1, with the potentials In_d, Ga_d_GW, Zn, O and H, at 450 eV, in a periodic amorphous cell of about 72 metal atoms, made self-consistent at the one k-point (¼, ¼, ¼). Each run begins with a rough one in PBEsol, which in a charged cell gives a BRMIX warning, as it starts from neutral atoms. Every run is a single point at a structure that r²SCAN relaxed in our DFT code, in a cell that a learned potential had quenched. A defect's structure is a minimum from a search about one site. It needn't be the lowest there, nor its charge the stable one. The cell has one defect for about 100 O, and a uniform background cancels any charge. Its O are matched to the perfect film's by the least movement, which also names any vacant site, and a distance from the defect is from the nearest of that site and its H. The O K edge is the absorption of X-rays by one O's 1s electron, in the dipole approximation, as the mean of three polarisations. The cell is made self-consistent, without spin, with a whole 1s electron or half of one taken from that O and from the cell, in the meta-GGA r²SCAN or LAK. With that density held, the empty levels are found at four special k-points. A line's energy is its level, plus the cost in total energy of the whole hole in the same functional, plus one constant for each method, which puts crystalline ZnO's highest peak at 537.6 eV, the median of seven published spectra, which span 1.1 eV. Lines are Gaussians, 1 eV wide at half height, and there are no vibrations or excitations of a second electron. Everything is for 528 to 548 eV. The edge is where the cross-section first reaches 0.25 Mb, the mean energy is weighted by it, and a peak is a maximum that stands out by 3% of the highest. An initial-state shift is the depth of r²SCAN's 1s level with no hole, less the mean in the perfect cell. For that, the levels of the half of the atoms that lie furthest from the defect are aligned with the perfect cell's. The O is the hydroxyl's, or at a vacancy the one within 4 Å whose level the vacancy changes most, up or down. It's compared with the O at the same site of the perfect film. A film's spectrum would be the mean over all its O. In, Ga and Zn count as bonded to O within 2.65, 2.35 and 2.5 Å, and to H within 2.45, 2.2 and 2.25, and H to O within 1.3.", "film's_making": "The film is modelled by 8 cubic, periodic and stoichiometric cells of 180 atoms, with no surface and no hydrogen of their own. A learned potential cooled each from a melt, at 10 K/ps from 1,900 to 700 K, at no pressure. r²SCAN relaxed the cells to zero pressure, though a cube keeps a shear stress of about 1 GPa, and aged them: it put a vacancy (neutral, and +2) or a proton at each O, or a hydride beside each metal atom, relaxed, undid that and relaxed again, and kept any form that was over 0.04 eV lower with no O–O or metal–metal bond. A wider search can still find lower ones. A sputtered or ALD film isn't made so, and its structure may differ.", "known_errors": "At three sites in r²SCAN with a whole hole, a 3×3×3 mesh in place of the four k-points changed the cross-section by 1% on average, and moved the edge and peaks by at most 0.1 eV, though a faint peak can come or go. No larger cell was tried, and no second code has repeated a spectrum.", "lab_check": "Six measured peaks of crystalline β-Ga₂O₃, In₂O₃ and Mg(OH)₂ were compared with our nearest ones. On the scale that we had fixed beforehand, from the highest peaks of ZnO and MgO, r²SCAN's with a whole hole were 1.0 eV off on average, or 30% of the peaks' spacing, which misses our bar of 15%. That matched different peaks of MgO, so after seeing the spectra we set the scale here on ZnO alone. On it the miss is 0.5 eV (15%) with a whole hole in either functional, which is no fresh test. Half a hole does as well on the oxides, but gives no separate first peak in the hydroxide. The heights weren't checked, and we found no measured spectrum of a film like these or of a defect.", "series": "O K edges: oxygen vacancies in amorphous In–Ga oxide (In:Ga = 1:2)", "cell": {"name": "cell 1, site 165", "atoms_with_no_defect": "In24 Ga48 O108", "side_Å": 13.02, "film's_density_g/cm³": 5.82}, "charge": "0", "metals_about_the_vacant_site_in_the_perfect_film": "InGa2", "atoms_within_4_Å_of_the_defect_or_described_below,_by_their_numbers_in_this_cell,_xyz_in_Å": "the vacant site: 0.00 0.00 0.00; Ga 36: -0.97 -0.67 1.07; Ga 59: 0.07 1.72 0.28; In 17: -0.21 -0.12 -2.21; O 84: 0.17 1.86 -1.68; O 97: 0.82 1.50 1.99; O 100: -2.32 -1.34 -0.06; O 147: -2.01 0.53 2.16; O 109: -1.74 2.49 0.04; O 141: 2.08 -0.41 -2.30; O 129: -0.30 -2.24 -2.21; O 102: 3.16 -0.18 0.19; O 156: 1.84 -2.67 0.19; In 1: 2.45 0.24 2.22; O 163: 1.35 -1.41 2.74; O 120: -1.21 -2.09 2.34; Ga 34: 2.84 -1.67 -1.14; O 76: 1.17 3.37 0.22; O 142: -2.20 0.22 -2.83; Ga 40: -3.03 1.77 1.21; Ga 30: 0.69 -3.63 -1.03; In 19: -3.66 -0.37 -1.38", "O": "atom 147", "is": "the most changed O within 4 Å", "neighbours_(and_how_many_O_each_metal_has)": "Ga at 1.83 Å (4 O), Ga at 1.86 Å (4 O), Ga at 1.94 Å (3 O)", "from_the_defect_Å": 3.0, "in_the_perfect_film": "Ga at 1.84 Å (4 O), Ga at 1.87 Å (4 O), Ga at 1.88 Å (4 O)", "moved_from_there_Å": 0.11, "initial-state_shift_in_r²SCAN_eV": 0.14, "of_which_the_change_from_the_perfect_film_eV": -0.24, "absorption_in_the_perfect_film": {"cross-section_in_Mb_at_every_0.5_eV_from_528_eV": {"r²SCAN, whole hole": "0.00 0.00 0.00 0.00 0.00 0.00 0.00 0.00 0.02 0.07 0.18 0.33 0.54 0.84 0.98 0.92 0.86 1.02 1.26 1.29 1.14 1.05 0.92 0.79 0.68 0.55 0.48 0.45 0.44 0.43 0.37 0.37 0.42 0.41 0.36 0.31 0.31 0.32 0.31 0.33 0.34", "r²SCAN, half a hole": "0.00 0.00 0.00 0.00 0.00 0.00 0.00 0.02 0.05 0.10 0.16 0.24 0.40 0.63 0.75 0.70 0.70 0.93 1.24 1.32 1.30 1.36 1.32 1.18 1.02 0.82 0.68 0.63 0.62 0.55 0.49 0.53 0.55 0.50 0.42 0.39 0.40 0.38 0.39 0.41 0.41", "LAK, whole hole": "0.00 0.00 0.00 0.00 0.00 0.00 0.00 0.01 0.03 0.08 0.19 0.33 0.54 0.82 0.94 0.90 0.88 1.03 1.24 1.26 1.10 0.97 0.85 0.75 0.64 0.53 0.46 0.44 0.43 0.42 0.38 0.36 0.40 0.40 0.35 0.30 0.29 0.31 0.31 0.32 0.34"}, "peaks_in_eV_(and_Mb)": {"r²SCAN, whole hole": "535.0 (0.98), 537.3 (1.32), 544.2 (0.42)", "r²SCAN, half a hole": "535.0 (0.75), 538.6 (1.36), 543.9 (0.55)", "LAK, whole hole": "535.0 (0.95), 537.3 (1.29), 544.2 (0.41)"}, "edge_eV": {"r²SCAN, whole hole": 533.23, "r²SCAN, half a hole": 533.57, "LAK, whole hole": 533.23}, "mean_energy_eV": {"r²SCAN, whole hole": 539.08, "r²SCAN, half a hole": 539.66, "LAK, whole hole": 539.07}}, "absorption_with_the_defect": {"cross-section_in_Mb_at_every_0.5_eV_from_528_eV": {"r²SCAN, whole hole": "0.00 0.00 0.00 0.00 0.00 0.00 0.01 0.04 0.10 0.19 0.33 0.47 0.62 0.77 0.81 0.80 0.92 1.17 1.24 1.08 0.90 0.79 0.77 0.80 0.75 0.61 0.50 0.42 0.38 0.37 0.39 0.42 0.42 0.42 0.38 0.34 0.33 0.34 0.36 0.36 0.37", "r²SCAN, half a hole": "0.00 0.00 0.00 0.00 0.00 0.01 0.04 0.08 0.13 0.21 0.29 0.34 0.45 0.64 0.71 0.70 0.86 1.13 1.27 1.25 1.14 1.03 1.01 1.06 1.00 0.84 0.69 0.60 0.52 0.49 0.53 0.55 0.54 0.49 0.43 0.41 0.41 0.42 0.42 0.42 0.44", "LAK, whole hole": "0.00 0.00 0.00 0.00 0.00 0.00 0.01 0.05 0.11 0.20 0.32 0.47 0.62 0.74 0.79 0.80 0.93 1.17 1.21 1.03 0.84 0.74 0.73 0.76 0.72 0.59 0.48 0.41 0.38 0.37 0.38 0.40 0.41 0.41 0.37 0.32 0.32 0.34 0.35 0.36 0.37"}, "peaks_in_eV_(and_Mb)": {"r²SCAN, whole hole": "536.8 (1.25), 544.1 (0.42)", "r²SCAN, half a hole": "537.1 (1.28), 539.5 (1.07), 543.5 (0.55)", "LAK, whole hole": "536.8 (1.23), 539.6 (0.77), 544.3 (0.41)"}, "edge_eV": {"r²SCAN, whole hole": 532.72, "r²SCAN, half a hole": 532.71, "LAK, whole hole": 532.73}, "mean_energy_eV": {"r²SCAN, whole hole": 539.04, "r²SCAN, half a hole": 539.49, "LAK, whole hole": 539.03}}, "change_from_the_perfect_film_eV": {"edge": {"r²SCAN, whole hole": -0.51, "r²SCAN, half a hole": -0.85, "LAK, whole hole": -0.5}, "mean energy": {"r²SCAN, whole hole": -0.04, "r²SCAN, half a hole": -0.17, "LAK, whole hole": -0.04}}, "run_times": ["r²SCAN ground state, with core levels and field gradients, in VASP, 2 runs (179 to 180 atoms): 461 to 533 s each on 16 vCPUs (AMD EPYC, Intel Xeon).", "r²SCAN single point with a core hole, and its absorption at that density, in VASP, 2 runs (179 to 180 atoms): 1,867 to 2,580 s each on 16 vCPUs (AMD EPYC).", "r²SCAN single point with half a core hole, and its absorption at that density, in VASP, 2 runs (179 to 180 atoms): 2,604 to 2,769 s each on 16 vCPUs (AMD EPYC).", "LAK single point with a core hole, and its absorption at that density, in VASP, 2 runs (179 to 180 atoms): 2,574 to 2,593 s each on 16 vCPUs (AMD EPYC, Intel Xeon).", "LAK ground state, with core levels and field gradients, in VASP, 2 runs (179 to 180 atoms): 826 to 874 s each on 16 vCPUs (Intel Xeon)."]}